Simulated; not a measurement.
{"formula": "CuGeSbO5", "space_group": "C2/c", "property": "magnetic ground state among collinear orders", "method": {"name": "r²SCAN", "program": "dft", "known_error": "On insulators without a U in our tests, it told rightly whether a magnet has a net moment or is an antiferromagnet in 124 of 135, missed measured ordered moments by 0.4 μB on average, and gave an order to 9 of 22 that really have none. Its competing phases and elements may have used any of our builds. Put on one zero, their energies agreed within 0.13 meV per atom in nine of ten, but about one magnetic run in fifty ended in another state."}, "notes": ["The values leave out spin–orbit coupling.", "r²SCAN binds monovalent Cu in oxides too weakly against divalent Cu and the metal, by about 0.1 eV for each Cu atom in our test against measurement. So it makes Cu₂O unstable against CuO and Cu, though the real one is stable.", "r²SCAN puts Cu's and Ag's filled d levels too high, so such a compound's gap is typically 0.8 to 1.5 eV too narrow, and can close."], "structure": {"cell": {"a": 6.121, "b": 9.282, "c": 7.301, "beta": 113.44}, "sites": [["Cu", "4e", 0, 0.3143, 0.25], ["Ge", "4e", 0, 0.7017, 0.25], ["Sb", "4a", 0, 0, 0], ["O", "4e", 0, 0.0811, 0.25], ["O", "8f", 0.1543, 0.1835, 0.6435], ["O", "8f", 0.1876, 0.4085, 0.9419]], "relaxed_in": "r²SCAN", "starting_structure": "a calculated one from the Alexandria database"}, "values": {"magnetic_order": "none", "kind_of_order_is_decided_in_this_method": true, "net_moment_μB_per_formula_unit": 0.0}, "ground_state": {"method": "r²SCAN", "program": "dft", "energy_above_hull_meV_per_atom": 86}, "notes_on_the_results": {"notes": ["No lower state came from starting with parallel or opposed spins."]}}